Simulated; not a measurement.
{"formula": "Ag2MgSiTe4", "space_group": "I-42m", "property": "barrier to an ion's migration", "of": {"ion": "Ag", "charge": 1, "mechanism": "interstitial", "path": "the easiest that leads in all three directions"}, "method": {"name": "r²SCAN+rVV10 in a supercell, on paths from nudged elastic bands in the learned potential PET-MAD", "program": "The DFT code, with UPET 0.3.1 and ASE 3.30 for the paths", "known_error": "For insulators' own interstitials we have compared only four barriers with measurements, and plain r²SCAN was 0.2 to 0.4 eV too low for F in three fluorites, and 0.06 for Ag in AgBr."}, "notes": ["The barrier is the least energy, above the lowest form of one isolated interstitial, at which the hops that were found join into one network in three directions. The energy to make the interstitial, its binding to other defects, and zero-point motion are left out.", "The supercell has 64 atoms and repeats every 12.5 Å, with the crystal's lattice held. The interstitial is made by adding Ag⁺, against a uniform background charge, so no polaron goes with it.", "The potential's own figures, the hops' lengths and the size corrections come from structures that the learned potential PET-MAD relaxed and DFT didn't. The potential was trained on r²SCAN, and has no notion of charge.", "Each energy has its own size correction, for the strain between the defect and its periodic copies, which the potential finds in a cell of 320 atoms.", "The search follows a limited number of forms and hops, and can miss a lower path.", "Fixed settings of the search for hops, unless a run says otherwise: BFGS relaxes the defect's forms to 0.015 eV/Å or for 150 steps, whichever comes first. Each hop is first relaxed halfway along, in up to 5 of the roomiest ways past the atoms in between. Only hops that may bear on a barrier, and a few more, get a band, by one of those ways. Another way gets one only if its middle lies below that band's top, so a lower way can be missed. A band starts with 5 to 9 images between its ends, and has springs of 1 eV/Å² and the improved tangent. FIRE moves it to 0.3 eV/Å or for 25 steps, and then, with its top image climbing and looser limits for the others, to 0.04 eV/Å or for 80 steps. A band that passes a resting place is split there. A top image that hasn't settled is then moved on its own, by BFGS. A hop is given up if its ends relax to other places, if over 0.12 eV/Å is left on its top image, or if an atom jumps over 2.2 Å between images. In a larger cell BFGS relaxes each form and saddle to 0.01 eV/Å or for 110 steps, with a saddle kept from moving along its unstable mode, or along its band if none is found. It counts as lost there if its fastest atom's distance to one of its 4 nearest neighbours changes by over 0.3 Å. Any band still running 120 minutes into the search is stopped, and so is any relaxation at 180 minutes.", "Fixed settings of the denser bands in PET-MAD: up to 12 hops that still have no saddle, and may decide the easiest path or the barrier that was asked for, get such bands from two starts, and keep the lower. Those have 7 to 35 images between their ends, whatever number the run has set, and springs of 5 eV/Å². FIRE moves them whole for up to 250 steps, and only then do their top images climb, by BFGS. They are given up 220 minutes into the search, and in this potential the search's other two limits on time are 180 minutes longer than usual.", "Fixed settings of DFT's correction of a hop: it takes up to 10 quasi-Newton steps, which start from the potential's force constants and move no atom over 0.2 Å. They end once the next is predicted to change the energy by under 0.02 eV, or 0.06 after the last that is allowed, and that change is added. A saddle whose first forces reach 0.15 eV/Å (rms) is also tested by a step off it, if any step is left.", "The values leave out spin–orbit coupling.", "The remaining notes are on the crystal's structure and ground state.", "r²SCAN+rVV10 puts Cu's and Ag's filled d levels too high, so such a compound's gap is typically 0.6 to 1.1 eV too narrow, and can close.", "With spin–orbit coupling a gap in r²SCAN+rVV10 is usually too narrow, so it needn't be nearer the real one than the gap without."], "structure": {"cell": {"a": 6.27, "c": 12.535}, "sites": [["Ag", "4d", 0, 0.5, 0.25], ["Mg", "2a", 0, 0, 0], ["Si", "2b", 0, 0, 0.5], ["Te", "8i", 0.2297, 0.2297, 0.3799]], "relaxed_in": "r²SCAN+rVV10", "starting_structure": "a calculated one, made by putting other elements into a structure from the Materials Project or the Crystallography Open Database and relaxing it with the learned potential PET-OMat"}, "values": {"barrier_in_all_three_directions_eV": 0.24, "hops_calculated_in_DFT": [{"between": "form A and form B", "length_Å": 2.7, "saddle_above_the_lowest_form_eV": 0.2}, {"between": "form B and form B", "atoms_move_by_Å": [2.68, 2.68], "saddle_above_the_lowest_form_eV": 0.24}], "energy_above_the_lowest_form_eV": {"form A": 0.0, "form B": 0.05}, "neighbours_of_the_ion_that_moves_farthest": {"at_the_limiting_saddle": "3 Te at 2.69 to 2.78 Å and 1 Mg at 3.52 Å", "nearest_other_atom_there": "Ag at 2.79 Å", "nearest_Te_there_had_they_not_moved": "2.61 to 2.64 Å"}, "size_correction_in_the_barrier_eV": 0.02, "by_the_learned_potential_alone": {"barrier_in_all_three_directions_eV": 0.35, "energies_along_the_limiting_hop_without_size_correction_eV": [0.11, 0.2, 0.29, 0.32, 0.33, 0.23, 0.12], "limiting_hop_bows_by_Å": 0.0}}, "ground_state": {"method": "r²SCAN+rVV10", "program": "dft", "energy_above_hull_meV_per_atom": 30, "magnetic_order": "none"}, "notes_on_the_results": {"notes": ["As the potential relaxes it, without DFT, the interstitial can rest in several forms. Form A is at (0.00, 0.50, 0.50), with 4 Te at 2.84 Å, 2 Mg at 3.14 to 3.18 Å, 2 Si at 3.26 Å and 2 Ag at 2.99 Å. Form B, which is 0.12 eV higher, is at (0.23, 0.23, 0.13), with 1 Mg at 2.84 Å, 1 Si at 2.94 Å, 6 Te at 3.10 to 3.23 Å and 2 Ag at 2.77 Å. Form C, which is 0.24 eV higher, is at (0.50, 0.50, 0.26), with 4 Te at 2.87 to 2.91 Å, 1 Mg at 3.12 Å, 1 Si at 3.45 Å and 4 Ag at 3.01 Å. Form D, which is 0.31 eV higher, is a pair of Ag atoms 2.80 Å apart, in place of one on a site of Ag.", "For the lowest interstitial, the other form and the other saddle, DFT's energy is that of a structure which the potential relaxed and DFT didn't, since DFT's forces on it were already small.", "On the potential's interstitial and saddle, r²SCAN+rVV10 found forces of 0.04 eV/Å (rms). Relaxing the saddle in r²SCAN+rVV10 moved atoms by up to 0.10 Å. That took 1 step for the saddle.", "Of 14 candidate hops, the potential has a finished band for 9. The search dropped 3 of the 14 beforehand, for lying over about 5 eV halfway or for sliding to another resting place. With no correction for the cell's size, it has the limiting hop's top at 0.33 eV. The lowest hops that this calculation left to the potential are one from form B to form D, in which 2 atoms move together, by 1.54 and 0.95 Å, with its top at 0.30 eV; one from form B to form C, of 2.51 Å along ⟨221⟩, at 0.41 eV; one from form A to form B, in which 2 atoms move together, by 3.13 and 2.68 Å, at 0.43 eV. Those with no finished band include one from form B to form C, of 2.89 Å along ⟨221⟩, whose roughly relaxed middle lies at 0.46 eV.", "The easiest path, which crosses the crystal in the ab plane, takes 0.20 eV, by a calculation that rests partly on structures which only the potential relaxed.", "In the supercell the potential has 0.28 eV for the saddle that limits its own easiest path, and on the same structures, with no atom moved, a second potential, PET-OMat, has 0.23 eV."]}, "run_times": {"this_property": ["The learned potential PET-MAD, relaxations and nudged elastic bands for an interstitial's hops, then single points of the smaller cell in PET-OMat (65 atoms, at least 9 paths, minima and saddles relaxed again with 321 atoms): 4.6 min on 16 vCPUs (Intel Xeon).", "The learned potential PET-MAD, finite-difference Hessian to precondition DFT's steps, 4 runs (65 atoms): 35 to 57 s each on 4 vCPUs, summing to 3.4 min.", "r²SCAN+rVV10 single point, 5 runs (65 atoms, 4 k-points, charged cell): 19 to 27 s each on 16 vCPUs (AMD EPYC), summing to 1.9 min.", "Together these used 2.0 vCPU-hours."]}}